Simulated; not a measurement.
{"formula": "PdSeO3", "space_group": "P2_1/m", "property": "point defect", "of": {"defect": "F on O's site", "site": ["O", "4f", 0.2966, 0.5395, 0.2901]}, "method": {"name": "r²SCAN+rVV10 supercell at one k-point, searched from several starting structures in PBEsol, corrected for its size, and set against HSE06's band edges", "program": "VASP 6.6.1, with our DFT code for the band edges and the permittivity, and pydefect 0.10.1 for the correction", "known_error": "Twenty donors' levels were 0.15 eV from measured ones on average, but the seven deeper than 0.1 eV were 0.4 off and the worst 1.4; formation energies were 0.5 eV off for Schottky and Frenkel pairs, nearly all in halides, and a like calculation of neutral oxygen vacancies was 0.8 eV off."}, "notes": ["Charges from +1 to −1 were calculated, in a supercell of 60 atoms whose images lie 9.9 Å apart. There, at one mean-value k-point, away from Γ, VASP relaxed 13 defect structures with PBEsol, and then, with r²SCAN+rVV10, the best at each charge that the defect held. A relaxation stops, often at its first step in the second functional, once it is predicted to gain under 4 meV more in the first or 8 meV in the second, and that gain is counted. One that runs out of steps may have up to 50 meV left. The size correction (after Kumagai and Oba) uses a static permittivity of 5.1 to 7.5 by axis. Of two sites it is on the one that is lowest at a charge of +1, by 0.38 eV in PBEsol. Its other charges were started only there, and on another site its levels may differ.", "The remaining notes are on the crystal's structure and ground state.", "In our tests on compounds of Rh, Ir, Pd, Pt or Au with oxygen or a halogen, the gap in r²SCAN+rVV10 was typically 30 to 50% narrower than HSE06's, which may itself be too wide."], "caution": "Some of these results are doubtful; see the notes after them.", "values": {"host_band_gap_eV": 2.84, "stable_charges": [1, 0, -1], "transition_levels": [{"charges": "+1/0", "above_valence_band_eV": 1.19, "below_conduction_band_eV": 1.65}, {"charges": "0/-1", "above_valence_band_eV": 1.34, "below_conduction_band_eV": 1.5}], "formation_energy_with_fermi_level_at_valence_band_top_eV": {"+1": 0.03, "0": 1.22, "-1": 2.56}, "formation_energy_with_fermi_level_in_mid_gap_eV": 1.14, "growth_for_these_energies": {"chemical_potentials_from_elements_at_0_K_eV": {"F": -2.25, "O": -0.92}, "in_equilibrium_with": ["solid PdO from the Materials Project", "solid PdSe₂O₅ from the Materials Project", "solid PdSe from the Materials Project", "solid SeOF₂ from the Materials Project"]}, "unpaired_electrons": {"+1": 0, "0": 1, "-1": 0}, "capture_of_a_carrier": {"charge_before": 0, "captures": "electron", "zero_phonon_line_eV": 1.5, "relaxation_energy_eV": 1.14, "mean_phonon_energy_meV": 19, "huang_rhys_factor": 59.0, "classical_barrier_to_nonradiative_capture_eV": 0.03, "emission_peak_if_radiative_eV": null, "emission_width_at_300_K_eV": null}}, "structure": {"cell": {"a": 3.87, "b": 6.385, "c": 6.112, "beta": 96.4}, "sites": [["Pd", "2a", 0, 0, 0], ["Se", "2e", 0.4376, 0.25, 0.6696], ["O", "2e", 0.2926, 0.25, 0.9411], ["O", "4f", 0.2966, 0.5395, 0.2901]], "relaxed_in": "r²SCAN+rVV10", "starting_structure": "a measured one from the Crystallography Open Database"}, "ground_state": {"method": "r²SCAN+rVV10", "program": "our DFT code", "energy_above_hull_meV_per_atom": 5, "magnetic_order": "none"}, "notes_on_the_results": {"notes": ["Aligned by the mean electrostatic potential, HSE06's valence-band top lies 0.87 eV below r²SCAN+rVV10's, and its conduction-band bottom 0.63 eV above r²SCAN+rVV10's, whose gap is 1.34 eV with the supercell's settings. Unless it is said below, a deep level stays put while those edges move, so its depth changes by that edge's shift.", "At a charge of +1, it has 1 Se at 1.94 Å and 1 Pd at 2.10 Å, where O had 1 Se at 1.69 Å and 1 Pd at 2.02 Å. At a charge of 0, with one unpaired electron and 49% of the atoms' spin on one Se, it has 1 Pd at 1.97 Å, where O had 1 Se at 1.69 Å and 1 Pd at 2.02 Å (of which 1 Se is now 2.45 Å away), and lies 0.3 Å off the site. At a charge of −1, it has 1 Se at 2.04 Å, where O had 1 Se at 1.69 Å and 1 Pd at 2.02 Å (of which 1 Pd is now 2.92 Å away), and lies 1.3 Å off the site, and one Se atom has moved 0.8 Å towards the defect's site.", "By these energies the crystal can't form from O₂ at 1000 K and 1 bar (−1.10 eV for O), so, of the growths that its competing phases allow, the one that needs the least of that gas is taken, whether or not it is the best. These energies put the crystal 5 meV per atom above its competing phases of other formulas, which is within the functional's error, so it is taken as level with them, which narrows the chemical potentials' range or fixes them.", "At a charge of 0 the defect can capture an electron from the conduction-band bottom, which frees 1.50 eV. The atoms then move, by 14.7 amu^½ Å in mass-weighted distance, and give 1.14 eV to phonons, so the emission peaks at 0.36 eV. Of that relaxation, 0.09 eV is the correction for the cell's size, mostly for the ions' polarisation beyond it. The motion and its forces are only those within the cell. By the forces that set off that motion, the phonons' mean energy is 19 meV, and so the Huang–Rhys factor is 59. That makes the band 0.35 eV wide at half its height in the cold, and 0.58 eV at 300 K. The two states' parabolas cross 0.03 eV up, which is the classical barrier to capture without light. Any error in HSE06's gap passes into these energies. Stiff modes rule the phonons' mean energy, so the Huang–Rhys factor is a lower bound. By these energies so much of what the capture frees goes to phonons that it would hardly give light, so its peak and width are only for information. The electron is taken from its band's edge, though by this method it first traps itself in this crystal, by 0.21 eV, which would lower the zero-phonon line by as much. In our tests in GaN, this method's emission peaks were 0.15 to 0.9 eV too low.", "With the Fermi level less than 0.28 eV below the conduction-band bottom its energy is below zero, so it would form until it had pushed the Fermi level back. The supercell's shape and volume were held, and the strain around this F reaches its images, so the formation energies may be too high or too low.", "The charge 0 is stable by only 0.08 eV, which is within this method's error, so it may not be stable at all. Only the nearest neighbours are listed, so longer bonds may be left out. In such a compound of Pd, HSE06's gap may be too wide as well as too narrow, and the levels' depths err with it. The edges' error also passes into the formation energies of charged states, and of those with a shallow or localised carrier."]}, "run_times": {"this_property": ["Our DFT code, r²SCAN single point, 2 runs (10 atoms): 4 s (60 k-points) and 9 s (240 k-points) on 4 vCPUs (Intel Xeon 6975P-C).", "Our DFT code, r²SCAN single point with band energies, 4 runs (10 atoms): from 6 s (60 k-points, bands at 29 k-points) to 31 s (60 k-points, bands at 144 k-points) on 4 vCPUs (Intel Xeon), summing to 61 s.", "Our DFT code, HSE06 single point with band energies (10 atoms, 112 k-points, bands at 3 k-points): 76 s on 16 vCPUs (AMD EPYC).", "Our DFT code, r²SCAN DFPT Γ-point phonons, permittivity and Born charges with their ground state (10 atoms, 108 k-points, further k-points of its own for the field's response): 64 s on 4 vCPUs (AMD EPYC 9R45).", "pydefect, finite-size charge corrections, 17 runs: 2 to 4 s each on 4 vCPUs, summing to 37 s.", "Its runs, timed or not, include those on the perfect crystal, and any on an element, but not those behind its hull of competing phases."]}}